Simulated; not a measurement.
{"formula": "SbP2O7", "space_group": "Pna2_1", "property": "electric field gradients and quadrupole couplings", "method": {"name": "r²SCAN", "program": "dft", "known_error": "In our tests on 74 crystals, 83 quadrupole couplings of various elements lay typically 10% from the measured ones, and within 25% four times in five, though small ones can be far off."}, "notes": ["The gradients are for atoms at rest. Vzz is the tensor's principal value of largest size. A coupling is the size of eQVzz/h, for the isotope's tabulated quadrupole moment Q (Stone, IAEA, INDC(NDS)-0833, 2021). A site's number counts its element's sites in the structure's order.", "Spin–orbit coupling is left out, which can move the gradients at and beside Sb. In our tests it moved some heavy elements' by next to nothing, and Bi's in Bi₂Se₃ by over half.", "The remaining notes are on the crystal's structure and ground state.", "The gap in r²SCAN is typically 20 to 30% too narrow, by our tests."], "caution": "Some of these results are doubtful; see the notes after them.", "values": {"sites": {"Sb1": {"Vzz_1e21_V_per_m2": -20.5, "asymmetry": 0.4, "Vzz_axis": "at 24° to its shortest bond (to O)", "isotope": "121Sb", "quadrupole_coupling_size_MHz": 269, "highest_NQR_line_MHz": 78.3}, "Sb2": {"Vzz_1e21_V_per_m2": 3.22, "asymmetry": 0.62, "Vzz_axis": "at 81° to its shortest bond (to O)", "isotope": "121Sb", "quadrupole_coupling_size_MHz": 42.3, "highest_NQR_line_MHz": 11.9}, "P1": {"Vzz_1e21_V_per_m2": -4.77, "asymmetry": 0.71}, "P2": {"Vzz_1e21_V_per_m2": -4.07, "asymmetry": 0.55}, "P3": {"Vzz_1e21_V_per_m2": 4.63, "asymmetry": 0.7}, "P4": {"Vzz_1e21_V_per_m2": -6.66, "asymmetry": 0.81}, "O1": {"Vzz_1e21_V_per_m2": 13.5, "asymmetry": 0.38, "isotope": "17O", "quadrupole_coupling_size_MHz": 8.33, "highest_NQR_line_MHz": 2.43}, "O2": {"Vzz_1e21_V_per_m2": 7.29, "asymmetry": 0.05, "isotope": "17O", "quadrupole_coupling_size_MHz": 4.51, "highest_NQR_line_MHz": 1.35}, "O3": {"Vzz_1e21_V_per_m2": 13.2, "asymmetry": 0.37, "isotope": "17O", "quadrupole_coupling_size_MHz": 8.15, "highest_NQR_line_MHz": 2.38}, "O4": {"Vzz_1e21_V_per_m2": 14.2, "asymmetry": 0.3, "isotope": "17O", "quadrupole_coupling_size_MHz": 8.82, "highest_NQR_line_MHz": 2.6}, "O5": {"Vzz_1e21_V_per_m2": 14.0, "asymmetry": 0.36, "isotope": "17O", "quadrupole_coupling_size_MHz": 8.64, "highest_NQR_line_MHz": 2.53}, "O6": {"Vzz_1e21_V_per_m2": 11.9, "asymmetry": 0.31, "isotope": "17O", "quadrupole_coupling_size_MHz": 7.34, "highest_NQR_line_MHz": 2.16}, "O7": {"Vzz_1e21_V_per_m2": 14.6, "asymmetry": 0.09, "isotope": "17O", "quadrupole_coupling_size_MHz": 9.01, "highest_NQR_line_MHz": 2.7}, "O8": {"Vzz_1e21_V_per_m2": 13.3, "asymmetry": 0.32, "isotope": "17O", "quadrupole_coupling_size_MHz": 8.21, "highest_NQR_line_MHz": 2.42}, "O9": {"Vzz_1e21_V_per_m2": 10.0, "asymmetry": 0.38, "isotope": "17O", "quadrupole_coupling_size_MHz": 6.22, "highest_NQR_line_MHz": 1.82}, "O10": {"Vzz_1e21_V_per_m2": 8.78, "asymmetry": 0.4, "isotope": "17O", "quadrupole_coupling_size_MHz": 5.43, "highest_NQR_line_MHz": 1.58}, "O11": {"Vzz_1e21_V_per_m2": 13.5, "asymmetry": 0.36, "isotope": "17O", "quadrupole_coupling_size_MHz": 8.35, "highest_NQR_line_MHz": 2.45}, "O12": {"Vzz_1e21_V_per_m2": 10.6, "asymmetry": 0.23, "isotope": "17O", "quadrupole_coupling_size_MHz": 6.55, "highest_NQR_line_MHz": 1.95}, "O13": {"Vzz_1e21_V_per_m2": 9.13, "asymmetry": 0.11, "isotope": "17O", "quadrupole_coupling_size_MHz": 5.65, "highest_NQR_line_MHz": 1.69}, "O14": {"Vzz_1e21_V_per_m2": 14.0, "asymmetry": 0.2, "isotope": "17O", "quadrupole_coupling_size_MHz": 8.67, "highest_NQR_line_MHz": 2.58}}}, "structure": {"cell": {"a": 8.029, "b": 16.246, "c": 8.063}, "sites": [["Sb", "4a", 0.0167, 0.1317, 0], ["Sb", "4a", 0.018, 0.3786, 0.4718], ["P", "4a", 0.0729, 0.5706, 0.3545], ["P", "4a", 0.1078, 0.8121, 0.0995], ["P", "4a", 0.1117, 0.3266, 0.0913], ["P", "4a", 0.1235, 0.0951, 0.3736], ["O", "4a", 0.0069, 0.3271, 0.252], ["O", "4a", 0.0249, 0.0214, 0.3322], ["O", "4a", 0.0332, 0.427, 0.6943], ["O", "4a", 0.0514, 0.1422, 0.5355], ["O", "4a", 0.0588, 0.4091, -0.0032], ["O", "4a", 0.0596, 0.2562, 0.98], ["O", "4a", 0.0771, 0.7196, 0.0742], ["O", "4a", 0.1208, 0.4799, 0.3857], ["O", "4a", 0.1345, 0.8332, 0.2773], ["O", "4a", 0.1384, 0.1593, 0.2373], ["O", "4a", 0.1997, 0.5715, 0.9409], ["O", "4a", 0.2057, 0.834, 0.6277], ["O", "4a", 0.2182, 0.6267, 0.3592], ["O", "4a", 0.245, 0.3357, 0.4876]], "relaxed_in": "r²SCAN", "starting_structure": "a calculated one from the Materials Project"}, "ground_state": {"method": "r²SCAN", "program": "dft", "energy_above_hull_meV_per_atom": 0, "magnetic_order": "none"}, "notes_on_the_results": {"notes": ["By Löwdin's projections, Sb1's p orbital along the axis of Vzz holds 0.61 electrons, and the two across it 0.46 each on average; Sb2's p orbital along the axis of Vzz holds 0.54 electrons, and the two across it 0.55 each on average. These counts move charge from anions to cations, so they compare only between sites with like neighbours, and to about 0.03 electron. In our tests an imbalance of under 0.2 electron followed the gradient poorly.", "Where the asymmetry is near 1, Vzz's sign and axis say little."]}, "run_times": {"this_property": ["r²SCAN single point with electric field gradients (80 atoms, 48 k-points): 56 s on 16 vCPUs (AMD EPYC).", "r²SCAN single point (80 atoms, 48 k-points): 2.0 min on 16 vCPUs (AMD EPYC).", "Together these used 47 vCPU-minutes."]}}